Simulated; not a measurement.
{"formula": "SrCaCe2As4", "space_group": "P2/m", "property": "relaxed structure and formation energy", "method": {"name": "r²SCAN+rVV10", "program": "dft", "known_error": "On compounds with a large volume per atom in our tests, it missed measured formation enthalpies by 0.06 eV per atom and volumes by 1.7% on average. Its competing phases and elements may have used any of our builds. Put on one zero, their energies agreed within 0.13 meV per atom in nine of ten, but about one magnetic run in fifty ended in another state."}, "notes": ["A learned potential took the relaxation's first steps, and DFT finished it. No distortion of lower symmetry was looked for, except any that an order of spins or orbitals brings, so the crystal may be unstable against one.", "The hull is built from a list of measured and predicted phases of these elements, in the same method. Most of those were relaxed by a learned potential and then loosely by DFT, which in a few left the potential's cell as it was.", "A label such as Ce1 counts that element's sites, in the structure's order.", "Our list of phases has no other structure of this formula, so none was compared.", "r²SCAN leaves the 4f electron of trivalent Ce at the Fermi level, which can make an insulator a metal. A partly filled 4f shell has several states in r²SCAN, and a calculation can end in one that is up to 0.1 eV per atom above the lowest."], "caution": "Some of these results are doubtful; see the notes after them.", "values": {"formation_energy_eV_per_atom": -1.506, "energy_above_hull_meV_per_atom": 9, "cohesive_energy_eV_per_atom": 4.64, "band_gap_eV": 0.7, "gap_is_direct": false, "least_direct_gap_eV": 0.73, "density_g_per_cm3": 5.37, "volume_Å3_per_atom": 27.34, "magnetic_order": "none", "dimensions_of_bonding": 3, "is_polar": false, "nearest_neighbours_Å": {"Ce–As": 2.91, "Ca–As": 3.09, "Sr–As": 3.12}, "neighbours": {"Sr": "6 As (2 at 3.12 and 4 at 3.13 Å) [SrAs₆ octahedron, angles 86 to 94°]", "Ca": "6 As (4 at 3.09 and 2 at 3.10 Å) [CaAs₆ octahedron, angles 86 to 94°]", "Ce1": "6 As at 2.94 Å [CeAs₆ octahedron, angles 86 to 94°]", "Ce2": "6 As at 2.91 Å [CeAs₆ octahedron, angles 85 to 95°]", "As1": "3 Ce (1 at 2.91 and 2 at 2.94 Å), 2 Ca at 3.09 Å and 1 Sr at 3.12 Å", "As2": "3 Ce (2 at 2.91 and 1 at 2.94 Å), 1 Ca at 3.10 Å and 2 Sr at 3.13 Å"}, "lowest_mixture_of_other_formulas": [{"formula": "CaCe5As6", "space_group": "C2/m", "share_of_atoms": 0.5, "formation_energy_eV_per_atom": -1.657, "structure_is_from": "Alexandria"}, {"formula": "SrCaAs2", "space_group": "P6_3/mmc", "share_of_atoms": 0.333, "formation_energy_eV_per_atom": -1.303, "structure_is_from": "our own calculations"}, {"formula": "SrCeAs2", "space_group": "R-3m", "share_of_atoms": 0.167, "formation_energy_eV_per_atom": -1.516, "structure_is_from": "Alexandria"}], "energy_above_that_mixture_meV_per_atom": 9}, "structure": {"cell": {"a": 7.357, "b": 4.269, "c": 7.393, "beta": 109.58}, "sites": [["Sr", "1a", 0, 0, 0], ["Ca", "1f", 0, 0.5, 0.5], ["Ce", "1e", 0.5, 0.5, 0], ["Ce", "1g", 0.5, 0, 0.5], ["As", "2m", 0.2709, 0, 0.7534], ["As", "2n", 0.275, 0.5, 0.2618]], "relaxed_in": "r²SCAN+rVV10", "before_relaxation": {"source": "a calculated one from the Alexandria database", "space_group": "P2/m", "cell": {"a": 7.397, "b": 4.301, "c": 7.448, "beta": 109.63}, "sites": [["Sr", "1a", 0, 0, 0], ["Ca", "1f", 0, 0.5, 0.5], ["Ce", "1e", 0.5, 0.5, 0], ["Ce", "1g", 0.5, 0, 0.5], ["As", "2m", 0.2719, 0, 0.7537], ["As", "2n", 0.2759, 0.5, 0.2622]]}}, "notes_on_the_results": {"notes": ["With a gap as narrow as this crystal's, r²SCAN+rVV10 can put the wrong valley lowest, as it does in Ge.", "Through its 6 As, Sr shares edges with 2 Sr, 4 Ca and 6 Ce, and corners with 6 Ce. Through its 6 As, Ca shares edges with 4 Sr, 2 Ca and 6 Ce, and corners with 6 Ce. Through its 6 As, Ce1 shares edges with 4 Sr, 2 Ca and 6 Ce, and corners with 6 Ca. Through its 6 As, Ce2 shares edges with 2 Sr, 4 Ca and 6 Ce, and corners with 6 Sr.", "The formation energy is relative to fcc Sr (ferromagnetic in r²SCAN+rVV10, unlike the real metal; the moments lower that metal by about 8 meV per Sr atom), fcc Ca, fcc Ce and grey As.", "No moments survive from a start with parallel spins.", "The band gap is indirect, from Γ to the zone-boundary point k = (0.5, 0, 0). The least direct gap lies at Γ. Here k is in the reciprocal axes of the conventional cell.", "At its size, the gap in r²SCAN+rVV10 is typically 20 to 40% too narrow, by our tests, and can be under half the real one.", "Its Ce comes out tetravalent, with no moment, which is doubtful in a compound without N, O, F or Cl: in our tests Ce was trivalent in all 30 such compounds that had a gap and a measured structure, though most of their formulas ask for that. So the real crystal, if it exists, may have moments on Ce, and then a narrower gap or none, whatever the method's usual error."]}, "run_times": {"relaxation_and_ground_state": ["The learned potential PET-MAD, first guess at the structure, which DFT may not use (8 atoms): 19 s on 4 vCPUs (AMD EPYC).", "r²SCAN+rVV10 single point, 2 runs (8 atoms): 13 s (168 k-points) and 15 s (48 k-points, spin-polarised) on 4 vCPUs (AMD EPYC).", "r²SCAN+rVV10 single point (8 atoms, 256 k-points): 16 s on 16 vCPUs (AMD EPYC).", "r²SCAN+rVV10 relaxation (8 atoms, 96 k-points, 4 steps): 13 s on 16 vCPUs (Intel Xeon).", "r²SCAN+rVV10 single point with band energies (8 atoms, 120 k-points, bands at 192 k-points): 11 s on 16 vCPUs (Intel Xeon).", "r²SCAN+rVV10 single point with band energies (8 atoms, 120 k-points, bands at 26 k-points): 10 s on 4 vCPUs (AMD EPYC).", "Together these used 14 vCPU-minutes."]}}